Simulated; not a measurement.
{"formula": "Sr2CoOsO6", "space_group": "P-1", "property": "Mössbauer parameters", "of": {"nucleus": "189Os"}, "method": {"name": "r²SCAN", "program": "dft", "known_error": "These runs use the DFT code's usual PAW data, as the ground state did."}, "notes": ["The parameters are for atoms at rest. Velocities are for the γ ray of 36.2 keV. They are calculated without the U, on the structure and in the magnetic order that r²SCAN+U gave. The coupling is eQVzz, for the ground level's tabulated quadrupole moment Q of +860 mb (Stone, IAEA, INDC(NDS)-0833, 2021).", "The hyperfine field rests on the calculated magnetic order, leaves out its orbital and dipolar parts, which can be as large, and isn't given as a value. It has hardly been tested at this nucleus, and may be several times off.", "The isomer shift is against a source of ¹⁸⁹Ir, from the density at the nucleus by a straight line that is fitted to the measured shifts of 5 sites. So few sites, none of them in an alloy, make the known error itself unsure, and three of them are complex ions, which we calculated in salts of our own choice. We haven't compared this nucleus's calculated couplings with measured ones.", "Spin–orbit coupling is left out, which can move the gradients at and beside Os. In our tests it moved some heavy elements' by next to nothing, and Bi's in Bi₂Se₃ by over half.", "The gradients are those of the magnetic state, whose order, uneven filling of the orbitals or slight distortion can give a site a gradient or an asymmetry that the structure's symmetry forbids.", "The gradient at Os depends on how its open d shell is filled, which spin–orbit coupling, left out here, can change. In our tests on four salts of Fe with nearly degenerate d orbitals, the splittings were mostly 1.6 to 3 times too large.", "The remaining notes are on the crystal's structure and ground state.", "The ground state's two gaps alone don't show whether spin–orbit coupling has inverted the bands.", "The magnetic orders were compared without spin–orbit coupling, which is strong on Os, and can change which is lowest.", "r²SCAN+U can choose the wrong magnetic order, or give one to a crystal that really has none.", "With a U, an order of the d orbitals can distort a crystal far more than it really does."], "caution": "The crystal's structure or ground state is in some doubt; see the notes after the results.", "values": {"sites": {"Os": {"isomer_shift_mm_per_s": -0.76, "quadrupole_coupling_mm_per_s": -8.74, "Vzz_1e21_V_per_m2": -12.3, "asymmetry": 0.64, "Vzz_axis": "at 86° to its shortest bond (to O)", "contact_hyperfine_field_T": null}}}, "structure": {"cell": {"a": 5.495, "b": 5.542, "c": 5.587, "alpha": 119.35, "beta": 119.03, "gamma": 90.2}, "sites": [["Sr", "2i", 0.2507, 0.7473, 0.5005], ["Co", "1a", 0, 0, 0], ["Os", "1e", 0.5, 0.5, 0], ["O", "2i", 0.2122, 0.2865, 0.9806], ["O", "2i", 0.2539, 0.2875, 0.5179], ["O", "2i", 0.314, 0.7949, 0.038]], "relaxed_in": "r²SCAN+U (U = 2.3 eV on Co)", "starting_structure": "a calculated one from the Materials Project"}, "ground_state": {"method": "r²SCAN+U", "program": "dft", "energy_above_hull_meV_per_atom": 0, "magnetic_order": "antiferromagnetic"}, "notes_on_the_results": {"notes": ["At Os the calculation gives a contact hyperfine field of size 84.2 T.", "By Löwdin's projections in the DFT code, Os's d orbitals hold 5.65 electrons, and dxy + dx²−y² − (dxz + dyz)/2 − dz² is −0.20, with z along the axis of Vzz. These counts move charge from anions to cations, so they compare only between sites with like neighbours, and to about 0.03 electron. A positive imbalance makes Vzz more positive, but uneven p orbitals, which aren't counted, often outweigh it.", "The remaining notes are on the crystal's structure and ground state.", "The crystal's relaxation began in space group I4/m with 10 atoms in the primitive cell, and didn't keep that symmetry.", "The electrons with a U may settle in several states, and this is the lowest that a search found in this cell.", "The crystal comes out as a metal with its U, which suits insulators: a U favours moments, and an order of charges or orbitals that would open a gap can be missed."]}, "run_times": {"this_property": ["r²SCAN single point with electric field gradients (20 atoms, 768 k-points, spin-polarised): 4.2 min on 16 vCPUs (Intel Xeon).", "r²SCAN single point with electric field gradients on a coarser k-mesh as a check (20 atoms, 360 k-points, spin-polarised): 2.7 min on 16 vCPUs (Intel Xeon).", "r²SCAN single point, 3 runs (20 atoms, spin-polarised): from 26 s (36 k-points) to 4.2 min (360 k-points) on 16 vCPUs (AMD EPYC), summing to 8.6 min.", "Together these used 4.1 vCPU-hours."]}}